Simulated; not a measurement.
{"material": "an amorphous solid of 49.3% PbO, 50.7% SiO₂ by moles", "nominal_atomic_percent": {"O": 60.12, "Pb": 19.65, "Si": 20.23}, "how_its_cells_were_made": "The learned potential PET-MAD-S 1.6 cooled 6 melts of about 99 atoms (starting temperature 3600 to 4400 K) at 78 to 96 K/ps, with its pressure corrected to DFT's, to 45% of their starting temperature, and then to 300 K in a few ps. VASP, in r²SCAN+rVV10 without spin, then relaxed each glass's atoms and volume at 0 K. Springs kept the hot anions from pairing. So fast a quench leaves more disorder than a real glass has, and the composition may really crystallise or unmix.", "cell": "Number 4 of 6. One cell's values scatter about the glass's.", "atoms_in_the_cell": {"O": 60, "Pb": 20, "Si": 20}, "structure": {"method": "A learned potential's quench, last relaxed in r²SCAN+rVV10 by our DFT code.", "cubic_cell_side_angstrom": 11.674, "positions_angstrom": {"O": [[4.44, 4.35, 0.25], [5.44, 0.42, 5.65], [4.2, 4.87, 9.48], [10.69, 9.61, 7.06], [7.5, 4.59, 7.22], [4.57, 9.14, 9.44], [5.06, 8.2, 2.95], [7.1, 8.77, 1.37], [9.16, 9.32, 11.41], [0.63, 9.31, 4.27], [9.8, 5.52, 8.02], [9.92, 7.98, 4.58], [2.71, 4.73, 4.88], [7.78, 1.83, 11.42], [8.41, 1.93, 2.35], [2.11, 5.45, 11.11], [4.28, 6.91, 7.87], [7.41, 7.29, 5.23], [1.63, 9.0, 7.47], [3.96, 5.19, 2.66], [6.46, 3.56, 5.01], [1.11, 0.69, 0.48], [4.87, 4.56, 6.94], [9.78, 3.27, 6.6], [7.95, 9.84, 5.92], [10.57, 3.95, 2.93], [11.39, 5.27, 10.07], [8.01, 0.72, 6.79], [8.52, 6.35, 3.01], [1.93, 8.82, 2.09], [0.14, 9.99, 9.44], [9.33, 5.55, 5.44], [4.72, 8.74, 0.33], [2.67, 7.88, 4.59], [6.07, 2.36, 7.42], [5.75, 6.45, 1.09], [2.03, 1.96, 6.36], [5.96, 11.49, 8.13], [7.08, 8.3, 7.73], [1.54, 3.94, 2.62], [3.63, 2.63, 3.4], [10.15, 0.97, 0.62], [6.32, 4.06, 2.05], [4.22, 11.21, 11.14], [0.33, 6.21, 3.44], [5.47, 8.96, 5.65], [3.15, 10.45, 3.94], [0.66, 2.08, 8.62], [2.99, 0.6, 8.49], [0.36, 7.52, 11.3], [2.76, 2.9, 10.56], [7.94, 11.26, 1.15], [0.81, 11.51, 7.24], [11.55, 0.89, 2.9], [11.44, 10.37, 1.29], [9.51, 3.37, 9.55], [2.28, 5.22, 7.74], [11.63, 5.27, 1.0], [6.66, 10.03, 10.79], [8.72, 5.62, 10.51]], "Pb": [[1.73, 10.07, 0.08], [6.05, 7.26, 9.32], [8.64, 4.7, 1.63], [4.08, 10.44, 7.13], [9.94, 2.08, 4.0], [10.06, 10.19, 5.01], [5.96, 2.18, 3.38], [7.29, 3.61, 10.26], [2.1, 0.94, 4.12], [5.47, 10.36, 3.81], [8.16, 10.47, 8.18], [4.55, 1.36, 9.89], [2.49, 7.84, 9.14], [0.55, 7.33, 5.5], [10.3, 8.31, 9.87], [4.55, 6.74, 4.73], [9.97, 1.68, 8.09], [11.21, 8.21, 2.16], [0.56, 2.52, 10.9], [1.09, 4.06, 6.29]], "Si": [[3.31, 4.38, 10.77], [0.19, 4.87, 2.59], [6.4, 0.83, 6.89], [6.23, 3.75, 6.56], [0.4, 10.03, 7.83], [9.09, 4.71, 6.79], [9.85, 4.98, 9.57], [3.86, 5.33, 7.93], [8.55, 1.1, 0.95], [5.65, 8.03, 1.48], [11.46, 0.31, 1.38], [7.79, 9.85, 0.34], [0.55, 5.92, 11.31], [5.02, 9.86, 10.84], [6.98, 8.57, 6.12], [8.81, 6.79, 4.51], [5.14, 5.01, 1.55], [2.17, 9.14, 3.66], [1.67, 1.15, 7.73], [2.96, 4.1, 3.43]]}}, "density": {"method": "The volume that VASP's r²SCAN+rVV10 gave after the learned potential's quench.", "known_error": "It was 4% from the measured density (root mean square) in 45 oxide glasses and dense films.", "g_per_cm3": 5.91}, "thermal_conductivity": {"method": "Calculated by the harmonic theory of Allen and Feldman, in r²SCAN+rVV10 without spin, by our plane-wave PAW DFT code. That relaxed the cell's atoms again at its volume, to 0.003 eV/Å, and found its force constants by perturbation theory, at 500 eV and Γ. They were interpolated to 4×4×4 wavevectors, with the long-ranged forces of the Born charges. A mode's diffusivity sums its couplings to the others by the heat flux, and we gave that sum's delta function a Gaussian's standard deviation of 1.1 meV, which is four spacings of the lower half of the modes. The modes have Bose–Einstein statistics, and the structure is frozen at every temperature. Anharmonicity, the long free paths of sound waves, any electrons' heat and a film's interfaces are left out.", "known_error": "It usually reads low, and it failed its check on films. For about 55 bulk oxide glasses at room temperature, it gave a median 0.8 of the measured value, and 0.65 to 1.1 for eight in ten. About a quarter of those were measured as diffusivities, which we multiplied by our own heat capacities. For 19 oxide and nitride films the median was 0.8 too, but that range was 0.5 to 1.6, and it predicted the changes between one laboratory's films no better than assuming none. In–Zn and In–Ga–Zn oxides read 0.45 to 0.75, and no oxide of Hf or Zr could be checked. Other temperatures are nearly unchecked, and the cold values can be much lower still, as Si₃N₄'s was at 100 K.", "at_300_k_w_per_m_k": 0.431, "along_x_y_and_z_at_300_k_w_per_m_k": [0.461, 0.446, 0.385], "by_temperature_w_per_m_k": {"100 K": 0.259, "150 K": 0.326, "200 K": 0.373, "250 K": 0.406, "300 K": 0.431, "400 K": 0.465, "500 K": 0.486, "600 K": 0.5}}, "dielectric_response": {"method": "Perturbation theory in r²SCAN+rVV10 by our DFT code, on a shifted 2×2×2 mesh, with the ions' part from the harmonic modes at Γ. One soft mode can dominate that part in a cell.", "known_error": "These weren't themselves checked against measurements. In 356 oxide cells both constants were a median 2% above those of a method in VASP, whose static constant erred by about 25% against measured oxides. That one was 1.6 to 1.8 times too high for five of nine films with much La or Zr, and only 0.4 to 0.6 of the four highest measured constants, those of Nb₂O₅, SrTa₂O₆, LaLuO₃ and a bismuth borate.", "electronic_dielectric_constant": 3.57, "static_dielectric_constant": 13.2, "mean_born_charges_e": {"O": -2.08, "Pb": 2.86, "Si": 3.37}}, "run_times": ["r²SCAN+rVV10 relaxation, perturbation theory with a field and Allen–Feldman sums in our DFT code (100 atoms): 633 s on 16 vCPUs (AMD EPYC)."]}